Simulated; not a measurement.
{"formula": "FeAs4", "space_group": "C222_1", "property": "point defect", "of": {"defect": "Sn on As's site", "site": ["As", "8c", 0.1815, 0.1881, 0.6242]}, "method": {"name": "r²SCAN supercell at one k-point, searched from several starting structures in PBEsol, corrected for its size, and set against HSE06's band edges", "program": "VASP 6.6.1, with our DFT code for the band edges and the permittivity, and pydefect 0.10.1 for the correction", "known_error": "Twenty-four acceptors' levels were 0.26 eV from measured ones on average, and mostly too deep; formation energies were 0.5 eV off for Schottky and Frenkel pairs, nearly all in halides, and a like calculation of neutral oxygen vacancies was 0.8 eV off."}, "notes": ["Charges from +1 to −1 were calculated, in a supercell of 60 atoms whose images lie 11.0 Å apart. There, at one mean-value k-point, away from Γ, VASP relaxed nine defect structures with PBEsol, and then, with r²SCAN, the best at each charge that the defect held. A relaxation stops, often at its first step in the second functional, once it is predicted to gain under 4 meV more in the first or 8 meV in the second, and that gain is counted. One that runs out of steps may have up to 50 meV left. The size correction (after Kumagai and Oba) uses a static permittivity of 28 to 33 by axis. Of two sites it is on the one that is lowest at a charge of −1, by 0.08 eV in PBEsol. Its other charges were started only there, and on another site its levels may differ.", "This method can miss carriers that trap themselves on low-spin Co in its oxides, so it may miss one on Fe here, and a shallow level may in truth be deep.", "Only the nearest neighbours are listed, so longer bonds may be left out. HSE06 may make the gap of a non-magnetic compound of Fe far too wide, as it does pyrite's by over 1 eV, so levels may lie nearer one edge or both than is given. The edges' error also passes into the formation energies of charged states, and of those with a shallow or localised carrier.", "The remaining notes are on the crystal's structure and ground state.", "r²SCAN puts the magnetic metals Cr, Fe and Co too low in energy beside many of their compounds, so one that has been made can seem unstable, most of all where that element is among its competing phases."], "caution": "Some of these results are doubtful; see the notes after them.", "values": {"host_band_gap_eV": 1.5, "stable_charges": [0, -1], "transition_levels": [{"charges": "0/-1", "above_valence_band_eV": 0.02, "below_conduction_band_eV": 1.48, "kind": "shallow acceptor"}], "formation_energy_with_fermi_level_at_valence_band_top_eV": {"0": 1.74, "-1": 1.76}, "formation_energy_with_fermi_level_in_mid_gap_eV": 1.01, "growth_for_these_energies": {"favours_the_defect": "most", "chemical_potentials_from_elements_at_0_K_eV": {"Sn": -0.16, "As": 0.0}, "in_equilibrium_with": ["the phases into which the crystal would decompose, in its place", "elemental As", "solid SnAs₃ (structure by analogy)"]}}, "structure": {"cell": {"a": 5.389, "b": 10.97, "c": 5.931}, "sites": [["Fe", "4b", 0, 0.1787, 0.25], ["As", "8c", 0.1815, 0.1881, 0.6242], ["As", "8c", 0.2189, 0.4772, 0.7022]], "relaxed_in": "r²SCAN", "starting_structure": "a calculated one from the Alexandria database"}, "ground_state": {"method": "r²SCAN", "program": "our DFT code", "energy_above_hull_meV_per_atom": 30, "magnetic_order": "none"}, "notes_on_the_results": {"notes": ["Aligned by the mean electrostatic potential, HSE06's valence-band top lies 0.59 eV below r²SCAN's, and its conduction-band bottom 0.36 eV above r²SCAN's, whose gap is 0.55 eV with the supercell's settings. Unless it is said below, a deep level stays put while those edges move, so its depth changes by that edge's shift.", "The level (0/−1) is shallow: no deeper state of its hole was found by a search that began in PBEsol, and a hydrogen-like model with a calculated band mass of 1.1 free-electron masses binds it by roughly 0.016 eV.", "At a charge of −1, it has 2 Fe at 2.48 to 2.55 Å and 2 As at 2.60 to 2.69 Å, where As had 2 Fe at 2.37 to 2.43 Å and 2 As at 2.46 to 2.59 Å.", "These energies put the crystal 30 meV per atom above its competing phases of other formulas, so it is taken as level with them, which narrows the chemical potentials' range or fixes them.", "The remaining notes are on the crystal's structure and ground state.", "Another structure of this formula, one built by analogy with a form of FeP₄, in space group C2/c, lies 13 meV per atom below the crystal.", "At its size, the gap in r²SCAN is typically 20 to 40% too narrow, by our tests, and can be under half the real one."]}, "run_times": {"this_property": ["Our DFT code, r²SCAN single point (10 atoms, 72 k-points): 19 s on 4 vCPUs (Intel Xeon).", "Our DFT code, HSE06 single point with band energies (10 atoms, 90 k-points, bands at 10 k-points): 3.8 min on 16 vCPUs (Intel Xeon).", "Our DFT code, r²SCAN single point with band energies (10 atoms, 135 k-points, bands at 4 k-points): 19 s on 4 vCPUs (Intel Xeon).", "Our DFT code, r²SCAN DFPT Γ-point phonons, permittivity and Born charges with their ground state (10 atoms, 240 k-points, further k-points of its own for the field's response): 72 s on 16 vCPUs (Intel Xeon).", "pydefect, finite-size charge corrections, 8 runs: 2 to 3 s each on 4 vCPUs (AMD EPYC), summing to 21 s.", "Its runs, timed or not, include those on the perfect crystal, and any on an element, but not those behind its hull of competing phases."]}}